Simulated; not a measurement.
{"formula": "CrMn2InN", "space_group": "P4/mmm", "property": "optical response and colour of a metal", "method": {"name": "r²SCAN", "program": "dft", "known_error": "In our tests on 21 metals, its reflectance near 633 nm missed the measured one by 4 percentage points in the median, but by 19 to 28 in copper, TiN and AuAl₂, and in an earlier test by 38 in VN."}, "notes": ["The spectrum is that of independent particles, without local fields or spin–orbit coupling. The free electrons' damping isn't calculated, but taken as 0.1 eV. The transitions between bands are smeared by 0.1 eV, and their lifetimes, which would smooth peaks and dips, are left out.", "A reflectance is a flat surface's at normal incidence, and the colour is that of its mirror reflection in daylight. They and ε are means over polarisations. The film is free-standing and has that mean ε, and the sunlight is AM1.5G. The sphere is far smaller than the wavelength, and a value for a range is a mean over photon energy.", "These are the figures of the magnetic order that is given, and can change much with that order. The plasma energy and colour can be far off if the moments are false. Its magnetic order, with its orbitals, has less symmetry than the structure, and so adds to any difference between polarisations. Domains, or warmth, would average that part out.", "The lowest plasmon is taken as the first energy at which ε₁ rises through zero with an ε₂ under 2, or under 5 if that zero is sharp. The strongest peak of energy loss can lie far higher. Over 8 eV ε₁ often grazes zero, so the plasmon can be many eV wide, and another zero could have counted. Its energy hasn't been tested against measurement.", "The remaining notes are on the crystal's structure and ground state.", "A non-collinear magnetic order, of which none was calculated, may be lower.", "r²SCAN can give a metal moments that are too large, or that the real one lacks, and can choose the wrong order.", "r²SCAN's large moments on Mn made several metals' volumes over 5% too large in our tests."], "caution": "The crystal's structure or ground state is in some doubt; see the notes after the results.", "values": {"unscreened_plasma_energy_of_free_electrons_eV": 2.27, "polarisation_of_plasmon_and_onset": "none, as they are those of the mean ε", "lowest_plasmon_eV": 14.29, "interband_onset_eV": null, "reflectance_percent": {"450 nm": 45, "550 nm": 47, "633 nm": 53, "650 nm": 55}, "permittivity_at_633_nm": {"ε1": -0.84, "ε2": 18}, "interband_ε2": {"0.5 eV": 35, "0.75 eV": 30, "1 eV": 26, "1.25 eV": 22, "1.5 eV": 26, "2 eV": 17, "3 eV": 12, "5 eV": 8.7}, "plasmonic_quality_−ε1/ε2_at_633_nm": 0.05, "colour_CIELAB": {"L*": 75, "a*": 3, "b*": 2, "C*": 3}, "sunlight_absorbed_by_an_opaque_piece_percent": 48, "daylight_through_a_10_nm_film_percent": 28, "width_of_hyperbolic_range_eV": 0.0, "absorption_of_a_small_sphere_in_water_um2_per_um3": {"400 to 700 nm": 16, "700 to 1350 nm": 4.6}, "mean_interband_ε2_from_800_to_2500_nm": 27}, "structure": {"cell": {"a": 4.082, "c": 4.048}, "sites": [["Cr", "1a", 0, 0, 0], ["Mn", "2e", 0, 0.5, 0.5], ["In", "1c", 0.5, 0.5, 0], ["N", "1b", 0, 0, 0.5]], "relaxed_in": "r²SCAN", "starting_structure": "a calculated one from the Alexandria database"}, "ground_state": {"method": "r²SCAN", "program": "dft", "energy_above_hull_meV_per_atom": 52, "magnetic_order": "antiferromagnetic"}, "notes_on_the_results": {"notes": ["The free electrons' plasma energy is 2.27 eV (2.2 across c and 2.4 along c). The mean ε₁ first rises through zero at 0.49 eV, but with an ε₂ of 39 that is too damped to count as a plasmon. The lowest zero that is sharp, or has little loss, is the plasmon at 14.29 eV.", "The mean ε₂ of the transitions between bands is already over 1 at 0.3 eV, the lowest energy that is looked at, so no onset is given. A clear window, in which it stays under 1 just above the plasmon, is looked for only where the plasmon lies under 5 eV.", "At 633 nm, depending on the polarisation, it reflects 51% across c and 57% along c, a contrast of 6 points.", "The absorption of a small sphere of it in water has no strong, clear peak between 0.5 and 5 eV, but rises to 56 μm² per μm³ by 5 eV. The sphere's plasmon needs ε₁ near −3.5 and a small ε₂.", "From 2.59 eV to 3.06 eV, ε₁ is negative for one polarisation and positive for another, and that is the widest of several such stretches. But to count as hyperbolic it has to be larger in size than ε₂ in both, and no such range is 0.05 eV wide. Within that stretch it comes nearest at 2.84 eV, where ε is 2.6 + 11i across c and −2.4 + 14i along c.", "The remaining notes are on the crystal's structure and ground state.", "In its magnetic order, a distortion shifts atoms by up to 0.05 Å, which is averaged out in the structure that is given."]}, "run_times": {"this_property": ["r²SCAN single point with independent-particle optics (10 atoms, 648 k-points, 324-point k-mesh for the optics, 137 bands, k·p interpolation between the k-points, spin-polarised): 5.8 min on 4 vCPUs (Intel Xeon)."]}}